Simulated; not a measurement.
{"formula": "Pr3RuO7", "space_group": "Amm2", "property": "surface energy and band edges", "of": {"face": "(1 1 0)", "terminations": ["half a plane of O, with O at 0.52 Å and O at 0.82 Å beneath it as cut", "half a plane of O, with O at 0.52 Å and O at 0.82 Å beneath it as cut"]}, "method": {"name": "r²SCAN on a slab", "program": "our DFT code"}, "notes": ["The cut leaves half of one plane on each side, and a face that ends in a whole plane can have very different values.", "The cut breaks 13.9 Pr–O (2.39 to 2.59 Å) and 2.0 Ru–O (1.98 to 1.99 Å) bonds per nm², for the two new faces together.", "The slab's two sides end in the same planes, but their atoms may lie differently, so its energy and stress are their means, and any pair of numbers has one for each.", "The slab is bare and stoichiometric. A learned potential (PET-OMat) chose its cut and starting positions, from which r²SCAN relaxed it, with its middle held.", "The remaining notes are on the crystal's structure and ground state.", "Pr is calculated as trivalent, with its 4f electrons held in the core, so their moment and levels are left out. Its PAW file is pslibrary's, regenerated with an added f projector that was set by agreement with VASP.", "Pr's filled 4f level can really lie above the anions' bands, and narrow the gap greatly.", "r²SCAN can choose the wrong magnetic order, or give one to a crystal that really has none."], "caution": "Some of these results are doubtful; see the notes after them.", "values": {"mean_surface_energy_J_per_m2": null, "ionisation_energy_eV": null, "electron_affinity_eV": null}, "structure": {"cell": {"a": 7.563, "b": 11.047, "c": 7.537}, "sites": [["Pr", "4c", 0.2476, 0, 0], ["Pr", "4d", 0, 0.2177, 0.3402], ["Pr", "4e", 0.5, 0.2241, 0.7189], ["Ru", "4c", 0.2515, 0, 0.533], ["O", "2a", 0, 0, 0.4578], ["O", "2b", 0.5, 0, 0.6184], ["O", "4d", 0, 0.1329, 0.058], ["O", "4e", 0.5, 0.1306, 0], ["O", "8f", 0.2107, 0.124, 0.7196], ["O", "8f", 0.2938, 0.1259, 0.3618]], "relaxed_in": "r²SCAN", "starting_structure": "a measured one from the Crystallography Open Database", "slab": {"atoms": 264, "thickness_A": 18.7, "surface_cell": {"a": 13.39, "b": 15.07, "gamma": 90.0}}}, "ground_state": {"method": "r²SCAN", "program": "our DFT code", "energy_above_hull_meV_per_atom": 0, "magnetic_order_without_4f_moments": "antiferromagnetic"}, "notes_on_the_results": {"notes": ["More than 3.5 Å below the face, neighbouring atoms move 0.7 Å against each other as the slab relaxes, so it may no longer be a piece of this crystal. So its figures are unreliable, and none is given as a value.", "The remaining notes are on the crystal's structure and ground state.", "The crystal's relaxation began in space group Cmcm with 22 atoms in the primitive cell, and didn't keep that symmetry.", "The pattern of the opposed spins is in doubt, since the order that was lowest in rougher runs seems to lack a change of structure by which the ground state gained.", "Without a U, the gap in r²SCAN of a compound with moments on an open d shell can be several times too narrow.", "The ground state leaves out spin–orbit coupling, which is strong on Ru, and can change or remove the moments, and with them the order and any gap."], "on_the_method": {"known_error": "None applies, since it gives no value."}}, "run_times": {"this_property": ["The learned potential PET-OMat, first guess at the structure, which DFT may not use (44 atoms): 14 s on 4 vCPUs (AMD EPYC).", "The learned potential PET-OMat, screening and relaxations of candidate slabs, 5 runs: from 89 s (at most 96 atoms, 1 face) to 9.8 min (at most 200 atoms, 8 faces) on 16 vCPUs, summing to 19 min.", "Our DFT code, r²SCAN single point, 22 runs (spin-polarised): from 31 s (44 atoms, 16 k-points) to 23 min (264 atoms, 6 k-points, cell with vacuum) on 16 vCPUs, summing to 2.2 h.", "Our DFT code, r²SCAN single point, 8 runs (spin-polarised): from 5.3 min (44 atoms, 378 k-points) to 84 min (264 atoms, 20 k-points, cell with vacuum) on 32 vCPUs, summing to 4.3 h.", "Our DFT code, r²SCAN relaxation in a fixed cell, 6 runs (spin-polarised, cell with vacuum): from 3.1 min (88 atoms, 6 k-points, 8 steps) to 11 min (176 atoms, 4 k-points, 10 steps) on 16 vCPUs (AMD EPYC), summing to 42 min.", "Our DFT code, r²SCAN relaxation in a fixed cell, 4 runs (spin-polarised, cell with vacuum): from 10 min (132 atoms, 24 k-points, 9 steps) to 73 min (264 atoms, 9 k-points, 8 steps) on 32 vCPUs, summing to 1.9 h.", "Our DFT code, r²SCAN single point with band energies, 2 runs (spin-polarised): 25 s (44 atoms, 12 k-points, bands at 1 k-point) and 8.2 min (132 atoms, 15 k-points, bands at 17 k-points, cell with vacuum) on 16 vCPUs (AMD EPYC).", "Our DFT code, r²SCAN single point with band energies, 3 runs (spin-polarised, cell with vacuum): from 28 min (264 atoms, 6 k-points, bands at 14 k-points) to 66 min (264 atoms, 20 k-points, bands at 14 k-points) on 32 vCPUs (Intel Xeon), summing to 2.1 h.", "Our DFT code, HSE06 single point with band energies (44 atoms, 12 k-points, bands at 3 k-points, spin-polarised): 9.3 min on 32 vCPUs (AMD EPYC).", "Our DFT code, HSE06 single point, unfinished (88 atoms, 6 k-points, spin-polarised, cell with vacuum): 8.3 h on 32 vCPUs (AMD EPYC).", "Together these used 591 vCPU-hours.", "These runs were for 7 cuts of its faces together."]}}